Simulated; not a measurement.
{"formula": "K4Rh3IrS8", "space_group": "R-3m", "property": "effective masses", "method": {"name": "r²SCAN without spin–orbit coupling or phonons, as the bare bands' conductivity masses, averaged over each edge's carriers at 300 K", "program": "The DFT code and BoltzTraP2 26.3.1", "known_error": "We have no test on the edges of a gap that may lie between d levels, whose masses depend strongly on the functional."}, "notes": ["A carrier's mass is the harmonic mean over directions.", "The distance to the next band is the least at one k-point, among the states within 0.1 eV of the edge.", "Spin–orbit coupling on its heavy atoms can change the masses markedly.", "The calculated cell is nearly 4 copies of a smaller one. That folds the bands, so the next band can be the same one, brought from another wavevector.", "The remaining notes are on the crystal's structure and ground state.", "The gap in r²SCAN is typically 20 to 30% too narrow, by our tests."], "caution": "Some of these results are doubtful; see the notes after them.", "values": {"electron_mass_mₑ": 0.51, "electron_masses_by_direction_mₑ": {"in the ab plane": 0.4, "along c": 1.2}, "electron_density_of_states_mass_mₑ": 1.2, "effective_density_of_conduction_states_at_300_K_per_cm3": 3.5e+19, "distance_to_the_next_conduction_band_eV": 0.13, "hole_mass_mₑ": 1.4, "hole_masses_by_direction_mₑ": {"in the ab plane": 1.2, "along c": 2.0}, "hole_density_of_states_mass_mₑ": 5.4, "effective_density_of_valence_states_at_300_K_per_cm3": 3.2e+20, "distance_to_the_next_valence_band_eV": 0.13}, "structure": {"cell": {"a": 7.376, "c": 20.332}, "sites": [["K", "3a", 0, 0, 0], ["K", "9e", 0.5, 0, 0], ["Rh", "9d", 0.5, 0, 0.5], ["Ir", "3b", 0, 0, 0.5], ["S", "6c", 0, 0, 0.2231], ["S", "18h", 0.1664, 0.8336, 0.556]], "relaxed_in": "r²SCAN", "starting_structure": "a calculated one from the Alexandria database"}, "ground_state": {"method": "r²SCAN", "program": "dft", "energy_above_hull_meV_per_atom": 0, "magnetic_order": "none"}, "notes_on_the_results": {"notes": ["The gap of these bands, 1.19 eV, is well under HSE06's with spin–orbit coupling, 2.02, but HSE06 can overstate the gaps of such compounds, so either may be the nearer."]}, "run_times": {"this_property": ["r²SCAN single point with band energies, 2 runs (16 atoms, 3×3×3 k-mesh): 8 s (bands at 1 k-point) and 14 s (bands at 28 k-points) on 4 vCPUs (Intel Xeon).", "r²SCAN single point with band energies, 5 runs (16 atoms, 3×3×3 k-mesh): from 11 s (bands at 53 k-points) to 26 s (bands at 320 k-points) on 16 vCPUs (Intel Xeon), summing to 90 s.", "BoltzTraP2, band interpolation and Boltzmann transport (16 atoms, 7 bands, 477 irreducible k-points): 16 s on 4 vCPUs (Intel Xeon).", "Together these used 27 vCPU-minutes."]}}